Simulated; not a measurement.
{"formula": "WNi4Pt", "space_group": "F-43m", "property": "optical response and colour of a metal", "method": {"name": "r²SCAN", "program": "dft", "known_error": "In our tests on 21 metals, its reflectance near 633 nm missed the measured one by 4 percentage points in the median, but by 19 to 28 in copper, TiN and AuAl₂, and in an earlier test by 38 in VN."}, "notes": ["The spectrum is that of independent particles, without local fields or spin–orbit coupling. The free electrons' damping isn't calculated, but taken as 0.1 eV. The transitions between bands are smeared by 0.1 eV, and their lifetimes, which would smooth peaks and dips, are left out.", "A reflectance is a flat surface's at normal incidence, and the colour is that of its mirror reflection in daylight. They and ε are means over polarisations. The film is free-standing and has that mean ε, and the sunlight is AM1.5G. The sphere is far smaller than the wavelength, and a value for a range is a mean over photon energy. The dip is the lowest clear local minimum from 390 to 750 nm, and its place is only rough.", "These are the figures of the magnetic order that is given, and can change much with that order. The plasma energy and colour can be far off if the moments are false.", "The lowest plasmon is taken as the first energy at which ε₁ rises through zero with an ε₂ under 2, or under 5 if that zero is sharp. The strongest peak of energy loss can lie far higher. Over 8 eV ε₁ often grazes zero, so the plasmon can be many eV wide, and another zero could have counted. Its energy hasn't been tested against measurement."], "caution": "The crystal's structure or ground state is in some doubt; see the notes after the results.", "values": {"unscreened_plasma_energy_of_free_electrons_eV": 3.34, "lowest_plasmon_eV": 17.54, "interband_onset_eV": null, "reflectance_percent": {"450 nm": 61, "550 nm": 69, "633 nm": 67, "650 nm": 67}, "permittivity_at_633_nm": {"ε1": -6.8, "ε2": 38}, "dip_in_reflectance": {"wavelength_nm": 720, "reflectance_percent": 66}, "interband_ε2": {"0.5 eV": 83, "0.75 eV": 93, "1 eV": 74, "1.25 eV": 63, "1.5 eV": 43, "2 eV": 38, "3 eV": 17, "5 eV": 7.7}, "plasmonic_quality_−ε1/ε2_at_633_nm": 0.18, "colour_CIELAB": {"L*": 86, "a*": -4, "b*": 6, "C*": 7}, "sunlight_absorbed_by_an_opaque_piece_percent": 33, "daylight_through_a_10_nm_film_percent": 11, "absorption_of_a_small_sphere_in_water_um2_per_um3": {"400 to 700 nm": 11, "700 to 1350 nm": 2.8}, "mean_interband_ε2_from_800_to_2500_nm": 71}, "structure": {"cell": {"a": 6.569}, "sites": [["W", "4a", 0, 0, 0], ["Ni", "16e", 0.6251, 0.6251, 0.6251], ["Pt", "4c", 0.25, 0.25, 0.25]], "relaxed_in": "r²SCAN", "starting_structure": "a calculated one from the Alexandria database"}, "ground_state": {"method": "r²SCAN", "program": "dft", "energy_above_hull_meV_per_atom": 22, "magnetic_order": "ferromagnetic"}, "notes_on_the_results": {"notes": ["The mean ε₁ first rises through zero at 0.29 eV, but with an ε₂ of 120 that is too damped to count as a plasmon. The lowest zero that is sharp, or has little loss, is the plasmon at 17.54 eV.", "The mean ε₂ of the transitions between bands is already over 1 at 0.3 eV, the lowest energy that is looked at, so no onset is given. A clear window, in which it stays under 1 just above the plasmon, is looked for only where the plasmon lies under 5 eV.", "Between 0.5 and 5 eV, a small sphere of it in water absorbs with its most prominent peak at 3.76 eV, where its cross-section for each volume is 28 μm² per μm³ and ε is −4.1 + 14i. By 5 eV that cross-section has risen further, to 62. The sphere's plasmon needs ε₁ near −3.5 and a small ε₂.", "The remaining notes are on the crystal's structure and ground state.", "DFT often gives a metal weak moments that the real one lacks, so this one's may not be real."]}, "run_times": {"this_property": ["r²SCAN single point with independent-particle optics (6 atoms, 12×12×12 k-mesh, 108 bands, k·p interpolation between the k-points, spin-polarised): 1.8 min on 4 vCPUs (AMD EPYC)."]}}